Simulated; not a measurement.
{"formula": "CdMoTeO6", "space_group": "P-42_1m", "property": "relaxed structure and ground state", "method": {"name": "HSEsol", "program": "dft", "in_general": "The crystal is relaxed with density functional theory in a plane-wave PAW code, using HSEsol, a hybrid of PBEsol with a quarter of exact exchange at short range, with spin. DFT starts from a learned potential's guess (PET-MAD or PET-OMat) where that lies near the starting structure, and from the starting structure too where the guess goes far. A few collinear magnetic orders are tried wherever a moment survives, and the relaxation keeps the starting symmetry unless such an order lowers it. All this is at 0 K, for perfectly ordered crystals, without zero-point energy, spin–orbit coupling, a Hubbard U or long-range dispersion forces. Here r²SCAN relaxes each crystal first and searches its magnetic orders. HSEsol then relaxes it again on a coarser k-mesh, and its energy is corrected to the usual mesh by the change that r²SCAN shows between the two. In HSE06, where we tested it, that leaves an error of about 2 meV per atom in an insulator, and up to 20 in a metal. Where both functionals give a crystal no moments and a gap of over 0.15 eV, and r²SCAN shows that the coarser mesh displaces its structure, that is corrected in the same way.", "caveats": ["HSEsol keeps HSE06's screening length, which HSE06's authors chose partly by its agreement with 13 solids' measured band gaps, and this crystal may have been among them."]}, "values": {"volume_Å3_per_atom": 13.72, "density_g_per_cm3": 5.81, "formation_energy_eV_per_atom": -1.521, "band_gap_eV": 4.39, "least_direct_gap_eV": 4.52, "magnetic_order": "none"}, "structure": {"cell": {"a": 5.226, "c": 9.042}, "sites": [["Cd", "2a", 0, 0, 0], ["Mo", "2c", 0, 0.5, 0.3127], ["Te", "2c", 0, 0.5, 0.7411], ["O", "4e", 0.1813, 0.6813, 0.4268], ["O", "4e", 0.2813, 0.7813, 0.7864], ["O", "4e", 0.3067, 0.8067, 0.1243]], "relaxed_in": "HSEsol", "starting_structure": "a measured one from the Crystallography Open Database", "before_relaxation": {"space_group": "P-42_1m", "cell": {"a": 5.286, "c": 9.066}, "sites": [["Cd", "2a", 0, 0, 0], ["Mo", "2c", 0, 0.5, 0.314], ["Te", "2c", 0, 0.5, 0.7424], ["O", "4e", 0.1803, 0.6803, 0.4299], ["O", "4e", 0.2821, 0.7821, 0.7872], ["O", "4e", 0.309, 0.809, 0.1231]]}}, "measured": ["Measured at an unlisted temperature: a = 5.286 Å and c = 9.066 Å (Zhao et al., Journal of Materials Chemistry C, 2013; COD 7233205). The relaxed volume is 2.5% smaller. In the measured cell, the relaxed fractional coordinates put every atom within 0.03 Å of its measured place."], "notes_on_the_results": {"notes": ["Relaxed CdMoTeO₆: space group P-42_1m, 18 atoms in the primitive cell, 13.72 Å³ per atom, 5.81 g/cm³", "Neighbours: Cd has 8 O (4 at 2.20 and 4 at 2.68 Å). Mo has 4 O (2 at 1.69 and 2 at 1.85 Å) [MoO₄ tetrahedron, angles 105 to 122°]. Te has 4 O (2 at 1.88 and 2 at 2.12 Å, the nearest two 99° apart). O1 has 1 Mo at 1.69 Å. O2 has 1 Mo at 1.85 Å, 1 Te at 2.12 Å (Mo–O–Te 140°) and 2 Cd at 2.68 Å. O3 has 1 Te at 1.88 Å and 2 Cd at 2.20 Å. The shortest Cd–Cd distance is 3.70 Å and Cd–Mo 3.85 Å.", "The strongest bonds, judged by their lengths, form layers, and the shortest contact between those is O–O at 3.02 Å.", "Formation energy: −1.521 eV per atom, from hcp Cd (space group P6_3/mmc), bcc Mo (space group Im-3m), trigonal Te (space group P3_121) and O₂ molecules.", "Magnetism: no moments.", "r²SCAN had relaxed the crystal to 14.17 Å³ per atom.", "Band gap (HSEsol): 4.39 eV, indirect, from A to a point near k = (0.48, 0, 0.44). The least direct gap is 4.52 eV, at a point near k = (0.46, 0.04, 0.5). On this structure r²SCAN's gap is 3.58 eV, and its least direct gap is 3.70 eV. Here k is in the reciprocal axes of the conventional cell."]}, "run_times": {"this_calculation": ["r²SCAN single point, 3 runs (18 atoms): from 6 s (18 k-points) to 14 s (150 k-points) on 4 vCPUs (AMD EPYC), summing to 32 s.", "r²SCAN relaxation (18 atoms, 36 k-points, 7 steps): 16 s on 4 vCPUs (AMD EPYC).", "r²SCAN relaxation (18 atoms, 150 k-points, 2 steps): 17 s on 16 vCPUs (Intel Xeon).", "HSEsol relaxation (18 atoms, 18 k-points, 8 steps): 3.2 min on 16 vCPUs (Intel Xeon).", "r²SCAN single point with band energies, 3 runs (18 atoms, 36 k-points): from 16 s (bands at 29 k-points) to 22 s (bands at 44 k-points) on 4 vCPUs (AMD EPYC), summing to 56 s.", "HSEsol single point with band energies (18 atoms, 18 k-points, bands at 2 k-points): 34 s on 16 vCPUs (AMD EPYC).", "Together these used 71 vCPU-minutes."]}}